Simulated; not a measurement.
{"formula": "CsFeP2S7", "space_group": "C2", "property": "band gap", "method": {"name": "HSE06, without phonons or spin–orbit coupling", "program": "dft", "known_error": "In our tests on 44 magnetic insulators of 3d metals, HSE06 missed the measured gap, mostly an edge of absorption, by 0.7 eV on average, and was usually too wide."}, "notes": ["Whether the gap is direct is judged in the zone of the magnetic cell, which is twice as large as the crystal's primitive cell and folds its bands.", "HSE06 can open a false gap in a magnetic chalcogenide, pnictide or intermetallic compound of V, Cr, Fe, Co or Ni that is really a metal, or make a real gap far too wide: in one of our tests three times the measured one.", "The remaining notes are on the crystal's structure and ground state.", "r²SCAN+rVV10 can choose the wrong magnetic order, or give one to a crystal that really has none."], "structure": {"cell": {"a": 8.627, "b": 9.58, "c": 6.686, "beta": 97.99}, "sites": [["Cs", "2a", 0, 0, 0], ["Fe", "2b", 0, 0.5963, 0.5], ["P", "4c", 0.1974, 0.2447, 0.5784], ["S", "2b", 0, 0.1092, 0.5], ["S", "4c", 0.1325, 0.4143, 0.7237], ["S", "4c", 0.1587, 0.6244, 0.2273], ["S", "4c", 0.1934, 0.7687, 0.6669]], "relaxed_in": "r²SCAN+rVV10", "starting_structure": "a calculated one from the Alexandria database"}, "values": {"band_gap_eV": 2.17, "gap_type": "indirect, but nearly direct", "least_direct_gap_eV": 2.18}, "ground_state": {"method": "r²SCAN+rVV10", "program": "dft", "energy_above_hull_meV_per_atom": 6, "band_gap_eV": 0.84, "magnetic_order": "antiferromagnetic"}, "run_times": {"this_property": ["HSE06 single point with band energies (22 atoms, 16 k-points, bands at 5 k-points, spin-polarised): 88 s on 32 vCPUs (Intel Xeon)."]}}